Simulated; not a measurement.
{"formula": "CoIr3", "space_group": "Cmmm", "property": "magnetocrystalline anisotropy and orbital moments", "method": {"name": "r²SCAN with spin–orbit coupling, in the projected form, by second variation, summed by tetrahedra", "program": "dft", "known_error": "On 20 ferromagnetic metals in our tests, given their measured structures and orders, it had the measured easy direction for 16 and the anisotropy constant within a factor of two for 10, but another order can reverse its sign. r²SCAN has no unique form for spins that can tilt. On 60 random magnets with small cells, in the DFT code but with smearing, older PAW data and coarser k-meshes, the spin–orbit part in its multicollinear form, which we trust less, differed from the projected form's by a median of 21%, and had the other sign for 6. In the projected form, second variation came within 10% of self-consistent runs for 56 of the 58 of those that had both."}, "notes": ["In the calculated order, spins are parallel out to 2.69 Å, and opposed in half of the Co–Co pairs at 4.63 Å and in 3/5 at 5.35 Å. The real crystal's pattern can be another.", "With so heavy an element, second variation can be a third off a self-consistent result.", "The anisotropy is for 0 K, and includes the dipolar energy. We haven't tested the orbital moments against measurements.", "An element's sites are numbered as they come in the structure.", "The remaining notes are on the crystal's structure and ground state.", "r²SCAN puts the magnetic metals Cr, Fe and Co too low in energy beside many of their compounds, so one that has been made can seem unstable, most of all where that element is among its competing phases.", "r²SCAN can give a metal moments that are too large, or that the real one lacks, and can choose the wrong order."], "caution": "The crystal's structure or ground state is in some doubt; see the notes after the results.", "values": {"anisotropy_constant_MJ_per_m3": 8.16, "anisotropy_energy_meV_per_magnetic_atom": 2.8, "easy_axis": "[−0.13 1 0]", "hard_axis": "c", "direction_is_clear_of_the_k_point_error": true, "orbital_moments_μB": {"spins along [−0.13 1 0]": {"Co": 0.067, "Ir2": 0.043}, "spins along [1 0.07 0]": {"Co": 0.061, "Ir2": 0.031}}}, "structure": {"cell": {"a": 5.351, "b": 7.556, "c": 2.688}, "sites": [["Co", "2a", 0, 0, 0], ["Ir", "2b", 0.5, 0, 0], ["Ir", "4f", 0.25, 0.25, 0.5]], "relaxed_in": "r²SCAN", "starting_structure": "a calculated one from the Alexandria database"}, "ground_state": {"method": "r²SCAN", "program": "dft", "energy_above_hull_meV_per_atom": 21, "magnetic_order": "antiferromagnetic"}, "notes_on_the_results": {"notes": ["Spin–orbit coupling is added to the collinear state by second variation. In r²SCAN the spin moments within atomic spheres are Co ±2.06; Ir2 ±0.28 and 0.00 μB.", "The easiest direction is [−0.13 1 0]. Spins along [1 0.07 0] cost 2.77 meV per magnetic atom more, and along c, the hardest, 3.11. The barrier between the first two is K = 8.16 MJ/m³, to within about 0.40 from the k-points and how they are summed. The order has less symmetry than the crystal, and this is for the domain whose spins are reversed by the shortest step along [1 −1 0] and kept by that along [110].", "In meV per magnetic atom, the energy along [1 0.07 0] less that along [−0.13 1 0] is made of +2.50 from spin–orbit coupling in second variation with smearing, +0.27 from removing the smearing and +0.01 from the dipolar fields between the atoms (without a sample's shape). Half the change in each element's spin–orbit energy is Co −0.22, Ir +2.23. That splits what two elements cause together equally between them, and would add up to the first part if second order were exact.", "Orbital moments are means over a site's atoms, projected on orthogonalised (Löwdin) atomic orbitals, in second variation, and positive where parallel to the atom's spin.", "The dipolar part is summed over the spin density of the run without spin–orbit coupling. It leaves out each atom's field on itself, taking an atom to be all the points that lie nearest to it.", "In its projected form, r²SCAN sees the spin density only along the direction that is being tested, so a tilt of the spins away from that direction has no exchange field.", "The finest k-mesh has 3,072 points. The directions' energies are summed on it by tetrahedra, which have no smearing but converge more slowly with the k-mesh. The density, the spin and orbital moments and the elements' shares have a Gaussian smearing of 0.1 eV. The PAW data and the cutoff, of 627 eV, are the defaults of the DFT code.", "The remaining notes are on the crystal's structure and ground state.", "Another structure of this formula, one built by analogy with a form of NiIr₃, in space group I4/mmm, lies 18 meV per atom below the crystal."]}, "run_times": {"this_property": ["r²SCAN single point (8 atoms, 384 k-points, spin-polarised): 41 s on 8 vCPUs (Intel Xeon).", "NumPy and SciPy, dipolar sum over the spin density: 3 s on 8 vCPUs (Intel Xeon).", "r²SCAN single point with force-theorem magnetic anisotropy, continued from the converged state (8 atoms, 384 k-points, 3,072-point k-mesh for the non-self-consistent bands, spin-polarised): 5.4 min on 8 vCPUs (Intel Xeon).", "Together these used 49 vCPU-minutes."]}}